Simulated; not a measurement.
{"formula": "AgBiO2", "space_group": "P6_3/mmc", "property": "band gap", "method": {"name": "HSE06, without phonons or spin–orbit coupling, but for the values that name the coupling", "program": "dft", "known_error": "In our tests on 56 compounds of Tl, Pb or Bi, HSE06 without spin–orbit coupling missed the measured gap by 0.5 eV on average, and was usually too wide."}, "notes": ["HSE06's band edges were sought on its k-mesh, at points where the ground state's bands lie at or near their edges, and where its own levels pointed to a narrower gap. So a place that symmetry doesn't fix is usually taken from those bands, and is only rough.", "The change that spin–orbit coupling makes to the gap is from HSE06 made self-consistent with it.", "In our tests on 16 gaps under 4 eV, HSE06 with the coupling was 0.2 eV narrower than measured on average, and it can be 1 eV narrower in an ionic crystal.", "Coordinates of k are in the reciprocal axes of the conventional cell."], "caution": "The crystal's structure or ground state is in some doubt; see the notes after the results.", "values": {"band_gap_eV": 1.65, "gap_type": "indirect", "valence_top_at": "K", "conduction_bottom_at": "Γ", "least_direct_gap_eV": 2.69, "least_direct_gap_at": "near k = (0.37, 0, 0)", "band_gap_with_spin_orbit_eV": 1.26, "least_direct_gap_with_spin_orbit_eV": 2.47}, "structure": {"cell": {"a": 3.652, "c": 12.726}, "sites": [["Ag", "2c", "1/3", "2/3", 0.25], ["Bi", "2a", 0, 0, 0], ["O", "4f", "1/3", "2/3", 0.0882]], "relaxed_in": "r²SCAN", "starting_structure": "a calculated one from the Alexandria database"}, "ground_state": {"method": "r²SCAN", "program": "dft", "energy_above_hull_meV_per_atom": 102, "band_gap_eV": 0.96, "band_gap_with_spin_orbit_eV": 0.6, "magnetic_order": "none"}, "notes_on_the_results": {"notes": ["The remaining notes are on the crystal's structure and ground state.", "Another structure of this formula, one from the Materials Project in space group P2_1/m, lies 89 meV per atom below the crystal."]}, "run_times": {"this_property": ["HSE06 single point with band energies, 2 runs (8 atoms): 10 s (50 k-points, bands at 2 k-points) and 24 s (192 k-points, bands at 5 k-points) on 16 vCPUs (AMD EPYC).", "HSE06+SOC single point with band energies (8 atoms, 50 k-points, bands at 2 k-points): 59 s on 16 vCPUs (AMD EPYC).", "Together these used 25 vCPU-minutes."]}}